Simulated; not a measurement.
{"formula": "Ag3SiSe4", "space_group": "Pmn2_1", "property": "band gap", "method": {"name": "HSE06, without phonons or spin–orbit coupling", "program": "dft", "known_error": "In our tests HSE06 closed several narrow gaps, of up to 0.3 eV, and an optical one of 0.75 eV. A zero can also be false where the real crystal has a lower symmetry."}, "notes": ["The calculation keeps the crystal's symmetry, so it could miss a gap that needs orbitals or charges to order, or atoms to pair."], "caution": "The crystal's structure or ground state is in some doubt; see the notes after the results.", "structure": {"cell": {"a": 7.83, "b": 7.346, "c": 6.595}, "sites": [["Ag", "2a", 0, 0.1689, 0], ["Ag", "4b", 0.2052, 0.2658, 0.3695], ["Si", "2a", 0, 0.7979, 0.4066], ["Se", "2a", 0, 0.0702, 0.5773], ["Se", "2a", 0, 0.8188, 0.0601], ["Se", "4b", 0.2273, 0.6273, 0.5042]], "relaxed_in": "r²SCAN+rVV10", "starting_structure": "a calculated one from the Alexandria database"}, "values": {"band_gap_eV": 0.0}, "ground_state": {"method": "r²SCAN+rVV10", "program": "dft", "energy_above_hull_meV_per_atom": 43, "band_gap_eV": 0.0, "magnetic_order": "none"}, "notes_on_the_results": {"notes": ["The remaining notes are on the crystal's structure and ground state.", "The crystal's relaxation moved far from the starting structure."]}, "run_times": {"this_property": ["HSE06 single point with band energies (16 atoms, 54 k-points, bands at 9 k-points): 88 s on 16 vCPUs (AMD EPYC).", "HSE06 single point (16 atoms, 54 k-points): 46 s on 16 vCPUs (AMD EPYC).", "Together these used 36 vCPU-minutes."]}}